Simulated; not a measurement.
{"formula": "Mg8Pd2Al", "space_group": "C2/m", "property": "relaxed structure and formation energy", "method": {"name": "r²SCAN", "program": "dft", "known_error": "On alloys and other crystals with few anions or none in our tests, it missed measured formation enthalpies by 0.05 eV per atom and volumes by 1.5% on average. Its competing phases and elements may have used any of our builds. Put on one zero, their energies agreed within 0.13 meV per atom in nine of ten, but about one magnetic run in fifty ended in another state."}, "notes": ["A learned potential took the relaxation's first steps, and DFT finished it. No distortion of lower symmetry was looked for, except any that an order of spins or orbitals brings, so the crystal may be unstable against one.", "The hull is built from a list of measured and predicted phases of these elements, in the same method. Most of those were relaxed by a learned potential and then loosely by DFT, which in a few left the potential's cell as it was.", "In our tests the cohesive energies of 22 transition metals missed by 0.4 eV per atom on average, and a compound carries its elements' errors in proportion.", "The states at the Fermi level are averaged over about 0.1 eV.", "A label such as Mg1 counts that element's sites, in the structure's order.", "The formation energy is relative to hcp Mg, fcc Pd (ferromagnetic in r²SCAN, unlike the real metal; the moments lower that metal by about 10 meV per Pd atom) and fcc Al.", "Our list of phases has no other structure of this formula, so none was compared."], "values": {"formation_energy_eV_per_atom": -0.233, "energy_above_hull_meV_per_atom": 120, "cohesive_energy_eV_per_atom": 2.55, "band_gap_eV": 0.0, "states_at_fermi_level_per_eV_per_atom": 0.33, "unenhanced_sommerfeld_coefficient_mJ_per_K2_per_mol_of_atoms": 0.77, "density_g_per_cm3": 3.18, "volume_Å3_per_atom": 20.62, "magnetic_order": "none", "dimensions_of_bonding": 3, "is_polar": false, "nearest_neighbours_Å": {"Mg–Pd": 2.6, "Mg–Al": 2.91}, "neighbours": {"Mg1": "2 Pd at 2.60 Å (140° apart), 1 Al at 2.91 Å and 8 Mg (2 at 3.17, 4 at 3.18 and 2 at 3.38 Å)", "Mg2": "2 Pd at 2.68 Å, 1 Al at 2.94 Å and 8 Mg at 3.00 to 3.38 Å", "Mg3": "2 Pd at 2.68 and 2.72 Å (108° apart), 8 Mg at 3.00 to 3.33 Å and 2 Al at 3.25 Å", "Pd": "8 Mg (2 at 2.60, 4 at 2.68 and 2 at 2.72 Å) [square antiprism]", "Al": "12 Mg (2 at 2.91, 2 at 2.94 and 8 at 3.25 Å) [cuboctahedron]"}, "lowest_mixture_of_other_formulas": [{"formula": "Mg3Pd2Al", "space_group": "Fd-3m", "share_of_atoms": 0.545, "formation_energy_eV_per_atom": -0.647, "structure_is_by_analogy": true}, {"formula": "Mg", "share_of_atoms": 0.455}], "energy_above_that_mixture_meV_per_atom": 120}, "structure": {"cell": {"a": 8.076, "b": 11.882, "c": 4.878, "beta": 104.33}, "sites": [["Mg", "4g", 0, 0.2451, 0], ["Mg", "4i", 0.3749, 0, 0.1823], ["Mg", "8j", 0.1917, 0.1298, 0.5793], ["Pd", "4h", 0, 0.3204, 0.5], ["Al", "2a", 0, 0, 0]], "relaxed_in": "r²SCAN", "before_relaxation": {"source": "a calculated one from the Alexandria database", "space_group": "C2/m", "cell": {"a": 8.07, "b": 11.992, "c": 4.972, "beta": 105.98}, "sites": [["Mg", "4g", 0, 0.2428, 0], ["Mg", "4i", 0.3782, 0, 0.187], ["Mg", "8j", 0.194, 0.1278, 0.584], ["Pd", "4h", 0, 0.317, 0.5], ["Al", "2a", 0, 0, 0]]}}, "notes_on_the_results": {"notes": ["No moments survive from a start with parallel spins."]}, "run_times": {"relaxation_and_ground_state": ["The learned potential PET-MAD, first guess at the structure, which DFT may not use (11 atoms): 11 s on 4 vCPUs (AMD EPYC).", "r²SCAN single point, 2 runs (11 atoms): 15 s (160 k-points, light settings) and 16 s (45 k-points, spin-polarised) on 4 vCPUs (Intel Xeon).", "r²SCAN single point, 2 runs (11 atoms): 12 s (160 k-points, spin-polarised, light settings) and 13 s (441 k-points) on 16 vCPUs (Intel Xeon).", "r²SCAN relaxation, 2 runs (11 atoms): 17 s (175 k-points, 4 steps) and 25 s (441 k-points, 5 steps) on 16 vCPUs (Intel Xeon).", "r²SCAN single point with band energies (11 atoms, 200 k-points, bands at 305 k-points): 19 s on 16 vCPUs (Intel Xeon).", "Together these used 26 vCPU-minutes."]}}